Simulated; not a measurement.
{"formula": "K2NaIrBr6", "space_group": "R-3", "property": "band gap", "method": {"name": "HSE06, without phonons or spin–orbit coupling, but for the values that name the coupling", "program": "dft", "known_error": "In our tests on nine compounds of Pd, Pt or Ir without moments, none an oxide, fluoride or chloride, HSE06 missed the measured gap by 0.3 eV on average, either way."}, "notes": ["If this gap lies between the filled and the empty d levels of Ir, excitations within that shell can absorb light far below it.", "The change that spin–orbit coupling makes to the gap is from HSE06 made self-consistent with it.", "Coordinates of k are in the reciprocal axes of the conventional cell."], "structure": {"cell": {"a": 7.621, "c": 17.231}, "sites": [["K", "6c", 0, 0, 0.2517], ["Na", "3a", 0, 0, 0], ["Ir", "3b", 0, 0, 0.5], ["Br", "18f", 0.0339, 0.4417, 0.249]], "relaxed_in": "r²SCAN+rVV10", "starting_structure": "a calculated one from the Alexandria database"}, "values": {"band_gap_eV": 2.87, "gap_type": "direct", "valence_top_at": "zone-boundary point k = (0, 0.5, 1)", "conduction_bottom_at": "zone-boundary point k = (0, 0.5, 1)", "least_direct_gap_eV": 2.87, "band_gap_with_spin_orbit_eV": 2.73, "least_direct_gap_with_spin_orbit_eV": 2.73}, "ground_state": {"method": "r²SCAN+rVV10", "program": "dft", "energy_above_hull_meV_per_atom": 38, "band_gap_eV": 1.85, "band_gap_with_spin_orbit_eV": 1.69, "magnetic_order": "none"}, "run_times": {"this_property": ["HSE06 single point with band energies (10 atoms, 50 k-points, bands at 2 k-points): 18 s on 16 vCPUs (Intel Xeon).", "HSE06 single point (10 atoms, 16 k-points): 11 s on 16 vCPUs (Intel Xeon).", "HSE06+SOC single point (10 atoms, 16 k-points): 48 s on 16 vCPUs (Intel Xeon).", "Together these used 21 vCPU-minutes."]}}